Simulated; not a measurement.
{"formula": "Sr2Pt2Sn3", "space_group": "C2/m", "property": "plasma frequency and Fermi velocity", "method": {"name": "r²SCAN", "program": "The DFT code and BoltzTraP2 26.3.1", "known_error": "In our tests on 28 metals, its plasma frequencies missed the measured ones by 13% in the median and were mostly too high, most of all in the magnets Fe and FeSn, at 1.7 and 2.6 times the measured."}, "notes": ["BoltzTraP2 interpolated the bands from 6902 irreducible k-points. The sums over the Fermi surface are at 300 K, without spin–orbit coupling. The plasma frequency is Drude's, unscreened. All electrons are taken to have one mean free path λ, which isn't calculated. Correlations that make electrons heavier are left out."], "values": {"plasma_frequency_eV": 3.92, "rms_fermi_velocity_1e5_m_per_s": 5.55, "resistivity_times_mean_free_path_1e-16_ohm_m2": 19.5, "lowest_plasma_frequency_eV": 3.3, "highest_plasma_frequency_eV": 4.41, "resistivity_times_mean_free_path_along_best_axis_1e-16_ohm_m2": 15.6, "resistivity_times_mean_free_path_along_worst_axis_1e-16_ohm_m2": 27.8}, "structure": {"cell": {"a": 11.501, "b": 4.38, "c": 7.793, "beta": 116.57}, "sites": [["Sr", "4i", 0.3547, 0, 0.2123], ["Pt", "4i", 0.3594, 0, 0.7683], ["Sn", "2a", 0, 0, 0], ["Sn", "4i", 0.1294, 0, 0.4446]], "relaxed_in": "r²SCAN", "starting_structure": "a calculated one from the Alexandria database"}, "ground_state": {"method": "r²SCAN", "program": "dft", "energy_above_hull_meV_per_atom": 114, "magnetic_order": "none"}, "notes_on_the_results": {"notes": ["The plasma frequency is 4.41 eV at 22° from the normal to the ab plane, 3.97 along b and 3.30 at 3° from [10−1], with a root mean square of 3.92. On their own k-mesh, these sums have 0.48 states per eV and atom at the Fermi level.", "The resistivity times λ is 15.6 × 10⁻¹⁶ Ω m² at 23° from [101], 18.6 along b and 27.8 along [10−1], with a harmonic mean of 19.5."]}, "run_times": {"this_property": ["r²SCAN single point with band energies, 13 runs (7 atoms, 288 k-points): from 10 s (bands at 128 k-points) to 35 s (bands at 1,726 k-points) on 16 vCPUs, summing to 4.4 min.", "BoltzTraP2, band interpolation and Boltzmann transport, 4 runs (7 atoms, 5 bands): from 7 s (128 irreducible k-points) to 40 s (2,496 irreducible k-points) on 4 vCPUs (AMD EPYC), summing to 63 s.", "BoltzTraP2, band interpolation and Boltzmann transport (7 atoms, 5 bands, 6,902 irreducible k-points): 2.1 min on 32 vCPUs (AMD EPYC).", "Together these used 2.4 vCPU-hours."]}}